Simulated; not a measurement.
{"fragment": "cyclo[C(CC)CCCCHCH]", "formula": "C8H2", "face": "Ru(10-11)", "about": "Part of a network of reactions for the thermal atomic layer deposition of Ru on itself. The slab was cut from the crystal at rev-vdW-DF2's lattice (a = 2.711, c = 4.276 Å), and is 6.5 Å thick, with its lowest 50% of atoms held. In rev-vdW-DF2 its surface energy is 10% above that of the lowest face that was tried, (0001). In rev-vdW-DF2's tests of this slab with Cl, CO and an adatom, a finer k-mesh than the energies' moved an energy of adsorption by up to 0.02 eV (1.0%), a wider cell (where the site was the same) by 0.008 eV (0.4%), and more held layers by 0.09 eV (4.8%), where the percentages are of those energies' mean size.", "method": "Plane-wave PAW DFT. rev-vdW-DF2 made the structures and vibrations, from starts that learned potentials proposed, and r²SCAN+rVV10, optB88-vdW and RPBE are single points on those structures. optB88-vdW is close kin to rev-vdW-DF2, so their agreement shows little, and RPBE has no dispersion, so it binds large fragments too weakly. A star marks what is adsorbed. Each fragment is alone in its cell on a clean face, where a film that grows is crowded and rough. Energies are electronic, with no zero-point energy unless they say so. The slab is Ru56, with its lowest 28 atoms held, in a cell of 0.93 nm² by 22.5 Å, with a dipole correction. Its k-mesh is 2×2 shifted for structures and 3×3 for energies, which are extrapolated from a Gaussian smearing of 0.2 eV. Each energy had a search for lower electronic states. rev-vdW-DF2's also tested for a magnet, and the other methods have spin only where it found one. Free molecules and solids were relaxed in rev-vdW-DF2 too, in cells and meshes of their own, and each method has one cutoff for them and the slab. Atoms count as bonded within 1.22 times the sum of their covalent radii plus 0.1 Å, and hollows of different stacking aren't told apart. Wavenumbers are with the slab held still, so by the reduced mass the stretch of a bond to one of its atoms is too low, by up to about half where that atom is much the lighter.", "search": "The learned potential PET-MAD relaxed 112 starts, which were made by docking it at random sites. It then tried 96 changes to the lowest. Another learned potential relaxed 144 more starts. DFT relaxed 5 of the proposed structures.", "known_errors": ["Against 9 binding energies of H, O and small molecules on Ru, Rh and Ir, derived from measurements, the mean absolute error was 0.33 eV (29% of the mean size) in rev-vdW-DF2, 0.49 (43%) in r²SCAN+rVV10, 0.33 (29%) in optB88-vdW and 0.29 (25%) in RPBE. In rev-vdW-DF2, all of them were too strong. RPBE's error is mostly that of NH₃ and two alkanes, which it binds too weakly or not at all. In rev-vdW-DF2, 7 differences between them of over 0.2 eV (0.61 on average) were 25% off, and 100% had the right sign. So rev-vdW-DF2 missed our pass mark (0.2 eV and 25%, with differences under 50% off and 85% right in sign). Trends between faces are barely tested. No measured case had a halogen, a precursor or a large ligand, or was on Mo or a compound.", "A random 75 early fragments were searched again, about three times as hard and from another seed. In rev-vdW-DF2 that found a state over 0.1 eV lower (3% of a mean formation energy) in 6 of them, by at most 0.8 eV. The larger ones among them had had about 50 to 65 starts on PET-MAD, where later ones have 112."], "first_starts_that_became_something_else_on_PET-MAD": {"[C]1[C][CH][CH]2[C]3[C][C]32[C]1*": 1, "cyclo[C(CC)CCCCCH]* + H*": 1, "[C]1[C][C]2[C][C][C]2[CH][CH]1*": 1, "cyclo[C(C)C(CC)CHCHC]*": 1, "others": 1}, "formation_energy_eV": {"reaction": "8 CH4(g) → cyclo[C(CC)CCCCHCH]* + 15 H2(g)", "rev-vdW-DF2": 8.99, "r²SCAN+rVV10": 10.05, "optB88-vdW": 9.28, "RPBE": 11.8, "range": "2.81 eV, 28% of their mean size (1.06 eV without RPBE)", "signs": "agree"}, "in_rev-vdW-DF2": {"bonded": "C to 3 Ru; C to 2 Ru (×4); C to 1 Ru (×3)", "bonds_to_the_slab_Å": {"C1–Ru(s)": [1.97, 2.17, 2.23], "C2–Ru(s)": [2.14, 2.28], "C3–Ru(s)": [2.26], "C4–Ru(s)": [2.09, 2.23], "C5–Ru(s)": [1.97, 2.35], "C6–Ru(s)": [2.05, 2.23], "C7–Ru(s)": [2.18], "C9–Ru(s)": [2.46]}, "own_bonds_Å": {"C1–C2": 1.33, "C2–C3": 1.43, "C3–C4": 1.47, "C4–C5": 1.43, "C5–C6": 1.43, "C6–C7": 1.45, "C3–C9": 1.49, "C7–C9": 1.43}, "bader_charge_e": -1.49, "bader_charges_e": {"C1": -0.34, "C2": -0.36, "C3": 0.01, "C4": -0.25, "C5": -0.25, "C6": -0.27, "C7": -0.08, "C9": -0.09}, "work_function_eV": {"clean": 5.2, "with_it": 4.84}, "d_band_centre_of_the_bonded_atoms_when_clean_eV": -1.38, "largest_move_of_a_slab_atom_Å": 0.2, "wavenumbers_cm-1": "163 208 217 244 273 359 379 412 442 478 502 519 574 597 641 756 763 830 898 954 1033 1082 1133 1172 1268 1325 1347 1615 3056 3091", "poses_and_their_eV_above_it_on_the_structures_mesh": [["C to 3 Ru; C to 2 Ru (×4); C to 1 Ru (×3)", 0.0], ["C to 3 Ru; C to 2 Ru (×4); C to 1 Ru (×3)", 0.02], ["C to 4 Ru; C to 2 Ru (×4); C to 1 Ru (×3)", 0.16], ["C to 4 Ru; C to 2 Ru (×4); C to 1 Ru (×2)", 0.17], ["C to 3 Ru; C to 2 Ru (×4); C to 1 Ru", 0.51]], "structure_Å": "C1 0.00 0.00 1.38; C2 -0.55 -1.20 1.57; C3 -1.38 -2.33 1.86; C4 -0.82 -3.66 1.54; C5 -1.87 -4.58 1.26; C6 -3.27 -4.46 1.53; C7 -3.70 -3.31 2.29; H8 -4.63 -3.27 2.86; C9 -2.81 -2.20 2.24; H10 -3.10 -1.25 2.69; Ru(s) -1.38 -0.18 -0.30; Ru(s) 0.87 1.23 0.10; Ru(s) 0.89 -1.54 0.02; Ru(s) -1.39 -2.91 -0.32; Ru(s) 0.81 -4.23 0.14; Ru(s) -1.40 -5.71 -0.29; Ru(s) -4.08 -5.69 0.11; Ru(s) -4.00 -2.84 0.18"}, "run_times": ["a search for a fragment's poses with the learned potential PET-MAD (66 atoms): 365 s on 16 vCPUs (AMD EPYC).", "relaxations with a learned potential, and not DFT (66 atoms): 23 s on one shared H100.", "rev-vdW-DF2 relaxation of a slab, 6 runs (56 to 66 atoms): 27 to 192 s each on 16 vCPUs (AMD EPYC, Intel Xeon).", "rev-vdW-DF2 single point on a slab, with a search for lower electronic states, 3 runs (56 to 66 atoms): 19 to 233 s each on 16 vCPUs (AMD EPYC).", "r²SCAN+rVV10 single point on a slab, with a search for lower electronic states, 2 runs (56 to 66 atoms): 134 to 286 s each on 16 vCPUs (AMD EPYC, Intel Xeon).", "optB88-vdW single point on a slab, with a search for lower electronic states, 2 runs (56 to 66 atoms): 45 s each on 16 vCPUs (AMD EPYC, Intel Xeon).", "RPBE single point on a slab, with a search for lower electronic states, 2 runs (56 to 66 atoms): 47 to 65 s each on 16 vCPUs (Intel Xeon).", "rev-vdW-DF2 force constants of an adsorbate by finite differences in the DFT code, 2 runs (66 atoms): 505 to 562 s each on 16 vCPUs (AMD EPYC, Intel Xeon)."]}